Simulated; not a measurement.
{"formula": "YCo2Sb2", "space_group": "P4/nmm", "property": "orbital make-up of the electronic states", "method": {"name": "r²SCAN, with Löwdin's projections of the states", "program": "our DFT code", "known_error": "In our tests on 61 crystals, our DFT code and VASP agreed within 0.05 eV on a centre and 1 point on a share nine times in ten, but another choice of orbitals often changes a share by 10 to 60% of itself, and typically moves a centre by 0.1 eV, or by 0.3 for an early metal's d and 0.7 for a metal's p."}, "notes": ["Our DFT code projects the states on free atoms' orbitals, made orthogonal by Löwdin's method, and our own script averages over energy, so counts and shares are approximate.", "A shell's centre is the mean energy of the middle 80% of its filled states, over all its element's atoms, and its marks are the means around their 10% and 90% points. Its count includes its share of the bonds, so a formally empty shell has one too.", "Energies are from the Fermi level, and states are counted down to −12 eV, or −17 for Y 4d, Sb 5s and Sb 5p. A shell may have gaps between its marks, so its centre is a mean and needn't be a level. Weight in a distant band can pull a mark far out, and the centre too.", "Densities of states are of both spins, and are converged to about 5%, except beside narrow peaks and in dips. Those at the Fermi level are averaged over about 0.1 eV, so beside a steep edge they take in its tail.", "The rest of the states lies in shells that aren't named, such as most elements' outer s, or in no orbital, as between the atoms. Most metals' empty p shells aren't projected on, so their neighbours' counts and shares take in part of that weight.", "The d shell of Y is wide enough to take in part of the neighbours' states, so its weight in the filled states and at the Fermi level can be too high.", "These states are calculated without spin–orbit coupling, which would split Sb 5p.", "The remaining notes are on the crystal's structure and ground state.", "r²SCAN puts the magnetic metals Cr, Fe and Co too low in energy beside many of their compounds, so one that has been made can seem unstable, most of all where that element is among its competing phases.", "r²SCAN can give a metal moments that are too large, or that the real one lacks, and can choose the wrong order."], "caution": "The crystal's structure or ground state is in some doubt; see the notes after the results.", "structure": {"origin_choice": 2, "cell": {"a": 4.36, "c": 9.865}, "sites": [["Y", "2c", 0.25, 0.25, 0.2393], ["Co", "2a", 0.75, 0.25, 0], ["Co", "2c", 0.25, 0.25, 0.62], ["Sb", "2b", 0.75, 0.25, 0.5], ["Sb", "2c", 0.25, 0.25, 0.8686]], "relaxed_in": "r²SCAN", "starting_structure": "a guess, made by putting other elements into a structure that a learned potential had relaxed, and scaling its cell"}, "values": {"filled_shells": {"Y 4d": {"electrons_per_atom": 2.2, "centre_eV": -2.61, "lower_mark_eV": null, "upper_mark_eV": -0.4}, "Co 3d": {"electrons_per_atom": 8.1, "centre_eV": -1.62, "lower_mark_eV": -3.5, "upper_mark_eV": -0.6}, "Sb 5s": {"electrons_per_atom": 1.5, "centre_eV": -10.34, "lower_mark_eV": -12.2, "upper_mark_eV": -6.0}, "Sb 5p": {"electrons_per_atom": 3.6, "centre_eV": -4.1, "lower_mark_eV": -6.6, "upper_mark_eV": -1.6}}, "states_at_the_fermi_level_per_eV_per_atom": 0.52, "mean_states_per_eV_per_atom_in_ranges_from_the_fermi_level": {"−1.5 to 0 eV": 1.35, "−0.3 to 0 eV": 0.59, "0 to 0.3 eV": 0.48, "0 to 1.5 eV": 0.46}, "shares_at_the_fermi_level_percent": {"Co 3d": 52, "Y 4d": 22, "Sb 5p": 17, "Sb 5s": 2, "the rest": 8}, "states_at_the_fermi_level_per_eV_per_atom_of_its_element": {"Y 4d": 0.57, "Co 3d": 0.67, "Sb 5s": 0.023, "Sb 5p": 0.22}}, "ground_state": {"method": "r²SCAN", "program": "our DFT code", "energy_above_hull_meV_per_atom": 207, "magnetic_order": "ferromagnetic", "kind_of_order_is_decided_in_this_method": false}, "notes_on_the_results": {"notes": ["Part of Y 4d lies far down, among the s bands, which pull its lower mark down to −8.2 eV, so that isn't given as a value.", "Within 1.5 eV of the Fermi level the density of states, per eV and atom and averaged over about 0.1 eV, is highest (3.39) at the lower end of that range. Within 1.5 eV of the Fermi level it is lowest (0.21) at +0.90 eV.", "The remaining notes are on the crystal's structure and ground state.", "The magnetic order is undecided, since the lowest states are too close to rank with confidence."]}, "run_times": {"this_property": ["Our DFT code, r²SCAN single point with density of states (10 atoms, 256 k-points, 1,575-point k-mesh for the density of states, spin-polarised): 72 s on 16 vCPUs (Intel Xeon)."]}}